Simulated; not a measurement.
{"formula": "C4H4O2N2", "space_group": "P2_1/c", "property": "spin–orbit splittings at the band edges", "method": {"name": "r²SCAN with spin–orbit coupling", "program": "dft", "known_error": "In our tests on 11 semiconductors with no atom heavier than tellurium, r²SCAN's split-off energies were typically 5% under the measured ones (in Carrier and Wei, arXiv:cond-mat/0403409), while its gaps are usually too narrow, and its spin splittings have had only one test against measurement (Sakano et al., arXiv:1205.3005)."}, "notes": ["The bands, and so the gap, were made self-consistent with spin–orbit coupling, with no atom moved.", "The crystal has an inversion, which with time reversal keeps every level twofold, so no band's spins are split.", "Coordinates of k are in the reciprocal axes of the conventional cell.", "The remaining notes are on the crystal's structure and ground state.", "In a crystal of molecules, the gap in r²SCAN+rVV10 was typically 35 to 45% narrower than by G₀W₀ in our tests."], "values": {"r²SCAN_gap_without_the_coupling_eV": 2.1, "r²SCAN_gap_with_the_coupling_eV": 2.09, "valence_top_at": "zone-boundary point k = (0.5, 0, 0)", "conduction_bottom_at": "zone-boundary point k = (0.5, 0.5, −0.5)", "valence_spin_splitting_meV": 0, "valence_spin_splitting_coefficient_α_eV_Å": 0, "conduction_spin_splitting_meV": 0, "conduction_spin_splitting_coefficient_α_eV_Å": 0}, "structure": {"cell": {"a": 3.682, "b": 11.056, "c": 5.42, "beta": 92.35}, "sites": [["C", "4e", 0.0829, 0.1153, 0.4394], ["C", "4e", 0.13, 0.5461, 0.2177], ["H", "4e", 0.1637, 0.2073, 0.3974], ["H", "4e", 0.2469, 0.579, 0.392], ["O", "4e", 0.4181, 0.1349, 0.8052], ["N", "4e", 0.2154, 0.0697, 0.6582]], "relaxed_in": "r²SCAN+rVV10", "starting_structure": "a measured one from the Crystallography Open Database"}, "ground_state": {"method": "r²SCAN+rVV10", "program": "dft", "energy_above_hull_meV_per_atom": 534, "magnetic_order": "none"}, "notes_on_the_results": {"notes": ["Without the coupling, neither edge is a threefold level that lies clear of the other bands, so no split-off energy is given.", "The remaining notes are on the crystal's structure and ground state.", "Another structure of this formula, a measured one (COD 2233232) in space group Pna2_1, made of separate C₄H₄O₂N₂ molecules whose atoms are bonded differently, lies 386 meV per atom below the crystal."]}, "run_times": {"this_property": ["r²SCAN single point (24 atoms, 36 k-points): 10 s on 4 vCPUs (AMD EPYC).", "r²SCAN single point (24 atoms, 180 k-points): 8 s on 16 vCPUs (AMD EPYC).", "r²SCAN single point with band energies, 3 runs (24 atoms, 36 k-points): from 5 s (bands at 34 k-points) to 10 s (bands at 116 k-points) on 16 vCPUs (AMD EPYC), summing to 22 s.", "r²SCAN single point with band energies (24 atoms, 36 k-points, bands at 6 k-points): 9 s on 4 vCPUs (AMD EPYC).", "r²SCAN+SOC single point with band energies (24 atoms, 36 k-points, with a search for the band edges over many further k-points): 14 s on 16 vCPUs (AMD EPYC).", "Together these used 13 vCPU-minutes."]}}